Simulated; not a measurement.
{"formula": "RbCaAs", "space_group": "P4/nmm", "property": "relaxed structure and formation energy", "method": {"name": "r²SCAN+rVV10", "program": "dft", "known_error": "On compounds with a large volume per atom in our tests, it missed measured formation enthalpies by 0.06 eV per atom and volumes by 1.7% on average. Its competing phases and elements may have used any of our builds. Put on one zero, their energies agreed within 0.13 meV per atom in nine of ten, but about one magnetic run in fifty ended in another state."}, "notes": ["A learned potential took the relaxation's first steps, and DFT finished it. No distortion of lower symmetry was looked for, except any that an order of spins or orbitals brings, so the crystal may be unstable against one.", "The hull is built from a list of measured and predicted phases of these elements, in the same method. Most of those were relaxed by a learned potential and then loosely by DFT, which in a few left the potential's cell as it was.", "The formation energy is relative to bcc Rb, fcc Ca and grey As.", "Our list of phases has no other structure of this formula, so none was compared.", "The gap in r²SCAN+rVV10 is typically 20 to 30% too narrow, by our tests."], "structure": {"origin_choice": 2, "cell": {"a": 5.114, "c": 7.887}, "sites": [["Rb", "2c", 0.25, 0.25, 0.3733], ["Ca", "2a", 0.75, 0.25, 0], ["As", "2c", 0.25, 0.25, 0.8135]], "relaxed_in": "r²SCAN+rVV10", "before_relaxation": {"source": "a calculated one from the Materials Project", "space_group": "P4/nmm", "origin_choice": 2, "cell": {"a": 5.156, "c": 7.931}, "sites": [["Rb", "2c", 0.25, 0.25, 0.373], ["Ca", "2a", 0.75, 0.25, 0], ["As", "2c", 0.25, 0.25, 0.8153]]}}, "values": {"formation_energy_eV_per_atom": -1.044, "energy_above_hull_meV_per_atom": 0, "cohesive_energy_eV_per_atom": 3.08, "band_gap_eV": 1.87, "gap_is_direct": false, "least_direct_gap_eV": 2.03, "density_g_per_cm3": 3.23, "volume_Å3_per_atom": 34.38, "magnetic_order": "none", "dimensions_of_bonding": 3, "is_polar": false, "nearest_neighbours_Å": {"Ca–As": 2.95, "Rb–As": 3.47}, "neighbours": {"Rb": "5 As (1 at 3.47 and 4 at 3.90 Å) and 4 Ca at 3.90 Å [1 more As at 4.41 Å]", "Ca": "4 As at 2.95 Å [CaAs₄ tetrahedron, angles 104 to 120°]", "As": "4 Ca at 2.95 Å and 5 Rb (1 at 3.47 and 4 at 3.90 Å)"}, "shortest_distances_of_other_pairs_Å": {"Ca–Ca": 3.62}, "lowest_mixture_of_other_formulas": [{"formula": "Ca3As2", "space_group": "Pnma", "share_of_atoms": 0.556, "formation_energy_eV_per_atom": -1.382, "structure_is_from": "our own calculations"}, {"formula": "Rb3As", "space_group": "P6_3cm", "share_of_atoms": 0.444, "formation_energy_eV_per_atom": -0.42, "structure_is_by_analogy": true}], "energy_above_that_mixture_meV_per_atom": -90}, "notes_on_the_results": {"notes": ["Through its 4 As, Ca shares edges with 4 Ca, and corners with 4 Ca (Ca–As–Ca 120°). That count leaves out Rb.", "The strongest bonds, judged by their lengths, form a three-dimensional network, which would be layers without the Rb–As bonds of 3.90 Å or more.", "The relaxed crystal is itself among the listed phases, one from the Materials Project, and the Materials Project or the COD lists a sample in its space group.", "No moments survive from a start with parallel spins.", "The band gap is indirect, from M to Γ. The least direct gap lies at Γ."]}, "run_times": {"relaxation_and_ground_state": ["r²SCAN+rVV10 single point, 2 runs (6 atoms): 9 s (75 k-points, spin-polarised) and 9 s (192 k-points) on 4 vCPUs (AMD EPYC).", "r²SCAN+rVV10 relaxation (6 atoms, 75 k-points, 5 steps): 7 s on 4 vCPUs (AMD EPYC).", "r²SCAN+rVV10 single point with band energies, 2 runs (6 atoms, 75 k-points): 7 s (bands at 6 k-points) and 10 s (bands at 39 k-points) on 4 vCPUs (AMD EPYC).", "Together these used 2.8 vCPU-minutes."]}}